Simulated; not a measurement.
{"formula": "Y8AsTe3S3", "space_group": "R-3m", "property": "optical response and colour of a metal", "method": {"name": "r²SCAN+rVV10", "program": "dft", "known_error": "In our tests on 21 metals, its reflectance near 633 nm missed the measured one by 4 percentage points in the median, but by 19 to 28 in copper, TiN and AuAl₂, and in an earlier test by 38 in VN."}, "notes": ["The spectrum is that of independent particles, without local fields or spin–orbit coupling. The free electrons' damping isn't calculated, but taken as 0.1 eV. The transitions between bands are smeared by 0.1 eV, and their lifetimes, which would smooth peaks and dips, are left out.", "A reflectance is a flat surface's at normal incidence, and the colour is that of its mirror reflection in daylight. They and ε are means over polarisations. The film is free-standing and has that mean ε, and the sunlight is AM1.5G. The sphere is far smaller than the wavelength, and a value for a range is a mean over photon energy.", "The lowest plasmon is taken as the first energy at which ε₁ rises through zero with an ε₂ under 2, or under 5 if that zero is sharp. The strongest peak of energy loss can lie far higher. Over 8 eV ε₁ often grazes zero, so the plasmon can be many eV wide, and another zero could have counted. Its energy hasn't been tested against measurement."], "values": {"unscreened_plasma_energy_of_free_electrons_eV": 2.4, "least_unscreened_plasma_energy_over_polarisations_eV": 1.4, "polarisation_of_plasmon_and_onset": "across c", "lowest_plasmon_eV": 16.3, "interband_onset_eV": null, "reflectance_percent": {"450 nm": 27, "550 nm": 38, "633 nm": 45, "650 nm": 46}, "permittivity_at_633_nm": {"ε1": 0.18, "ε2": 11}, "interband_ε2": {"0.5 eV": 57, "0.75 eV": 33, "1 eV": 20, "1.25 eV": 13, "1.5 eV": 10, "2 eV": 10, "3 eV": 4.8, "5 eV": 6.6}, "colour_CIELAB": {"L*": 69, "a*": 3, "b*": 16, "C*": 16}, "sunlight_absorbed_by_an_opaque_piece_percent": 51, "daylight_through_a_10_nm_film_percent": 47, "width_of_hyperbolic_range_eV": 0.0, "absorption_of_a_small_sphere_in_water_um2_per_um3": {"400 to 700 nm": 27, "700 to 1350 nm": 9.5}, "mean_interband_ε2_from_800_to_2500_nm": 24}, "structure": {"cell": {"a": 8.09, "c": 20.624}, "sites": [["Y", "6c", 0, 0, 0.2661], ["Y", "18h", 0.1617, 0.8383, 0.5944], ["As", "3a", 0, 0, 0], ["Te", "9d", 0.5, 0, 0.5], ["S", "9e", 0.5, 0, 0]], "relaxed_in": "r²SCAN+rVV10", "starting_structure": "a calculated one from the Alexandria database"}, "ground_state": {"method": "r²SCAN+rVV10", "program": "dft", "energy_above_hull_meV_per_atom": 58, "magnetic_order": "none"}, "notes_on_the_results": {"notes": ["The free electrons' plasma energy is 2.40 eV (2.8 across c and 1.4 along c). The plasmon is given for light polarised across c, where the crystal conducts best. That polarisation's ε₁ first rises through zero at 2.32 eV, but with an ε₂ of 4.8 that is too damped to count as a plasmon. With such a loss a zero counts only if its width is under a fifth of its energy, and this one's width is 1.83 eV. The lowest zero that is sharp, or has little loss, is the plasmon at 16.30 eV.", "Up to 8 eV, the mean ε₂ of the transitions between bands has a local peak of 7.1 at 6.0 eV. For light polarised across c, the ε₂ of the transitions between bands is already over 1 at 0.3 eV, the lowest energy that is looked at, so no onset is given. A clear window, in which it stays under 1 just above the plasmon, is looked for only where the plasmon lies under 5 eV.", "At 633 nm, by axis, ε is −2.1 + 6.6i across c and 4.7 + 19i along c. Depending on the polarisation, it reflects 44% across c and 49% along c, a contrast of 5 points.", "Between 0.5 and 5 eV, a small sphere of it in water absorbs with its most prominent peak at 2.24 eV, where its cross-section for each volume is 29 μm² per μm³ and ε is −0.56 + 5.0i for the polarisation that absorbs most. By 5 eV that cross-section has risen further, to 40. The sphere's plasmon needs ε₁ near −3.5 and a small ε₂.", "From 0.3 eV, the lowest energy that is looked at, to 2.14 eV, ε₁ is negative for one polarisation and positive for another, and that is the widest of several such stretches. But to count as hyperbolic it has to be larger in size than ε₂ in both, and no such range is 0.05 eV wide. Within that stretch it comes nearest at 1.20 eV, where ε is −15 + 15i across c and 12 + 14i along c."]}, "run_times": {"this_property": ["r²SCAN+rVV10 single point with independent-particle optics (15 atoms, 196 k-points, 232 bands, k·p interpolation between the k-points): 80 s on 16 vCPUs (Intel Xeon)."]}}